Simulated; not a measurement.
{"series": "The residual resistivity of carbides with H on sites of C, about 12 for each 100 of all the crystal's sites", "what_changes": "the host", "about": "These values are gathered from the members' own records, and the series may have further members that aren't given here. A pair of members is compared in the methods that have both. The methods disagree on it if two put it in opposite orders, each by more than any stated margin, and it's otherwise too close to tell if one is within that margin. Signs are counted likewise. A percentage is null where the mean size is within the margin. Agreement between methods doesn't show that they're right.", "quantities": [{"quantity": "the residual resistivity, in µΩ·cm", "methods_and_checks": ["The Kubo–Greenwood formula on plane-wave DFT in VASP, with our own extrapolation from an added scattering rate η to none, in three random supercells of about 200 sites, with their atoms at rest after relaxations by a learned potential and then PBEsol. The cells' scatter leaves a value unsure by several per cent or more, in all the methods alike, so close members' order is unsure. We didn't calculate whether a crystal would hold so much disorder. We compared about 680 of our results with about 3 defects for each 100 sites, in PBEsol, with the dilute limit by another method and program, which they needn't match exactly. In hosts with ample carriers, about 530 defects with no spin gave a median of 0.99 times that limit, with four fifths between 0.78 and 1.22 times, and all between 0.3 and 2.5. Another 70 weak scatterers, whose limit is under 5 µΩ·cm, gave 0.8 to 2.3 times, and 34 that were run with spin 0.2 to 1.9. In semimetals and other hosts with few carriers, 46 gave 0.1 to 3.3 times. That leaves out the cases that we call unresolved and ten whose guests lay in another place, and no larger amount was compared. The functionals share these errors, so their spread is no bound on them. This method narrowly passed its lab check on crystals. r²SCAN (or PBEsol, for three with moments) was off by a factor of 1.32 on average, where our limit for passing is 1.35, against the measured residual resistivities of 21 crystals with 2 to 26% of vacancies or solutes. It gave 0.6 to 1.3 times the measured value, but 3.5 times for one nitride whose perfect crystal is unstable. It put in the right order all ten pairs that differ only in amount, and whose measured values differ by over 20%. None had interstitials or exchanged atoms, and none was of NiAl, TiN, Ru, Mo, Rh or Ir."], "members": [{"member": "TaC (rock salt), with 12.0 for each 100 of all its sites, which is 24% of its C sites", "r²SCAN": 135.0, "PBEsol": 137.0, "LDA": 137.0}, {"member": "TiC (rock salt), with 12.0 for each 100 of all its sites, which is 24% of its C sites", "r²SCAN": 206.0, "PBEsol": 202.0, "LDA": 202.0}, {"member": "WC (WC type), with 11.8 for each 100 of all its sites, which is 24% of its C sites", "note": "A relaxation stopped early, with forces of up to 0.12 eV/Å and pressures of up to 0.1 GPa.", "r²SCAN": 164.0, "PBEsol": 159.0, "LDA": 155.0}], "agreement": {"margin": 2.0, "all methods": {"on_each_member's_sign": {"agree": 3, "disagree": 0}, "on_each_pair's_order": {"agree": 3, "disagree": 0}}, "PBEsol against r²SCAN": {"on_each_member's_sign": {"agree": 3, "disagree": 0}, "on_each_pair's_order": {"agree": 3, "disagree": 0}, "mean_difference": -2.33, "mean_absolute_difference_as_percent_of_the_mean_size": 2.2, "mean_absolute_difference_in_changes_between_members_as_percent_of_their_mean_size": 9.9}, "LDA against r²SCAN": {"on_each_member's_sign": {"agree": 3, "disagree": 0}, "on_each_pair's_order": {"agree": 3, "disagree": 0}, "mean_difference": -3.67, "mean_absolute_difference_as_percent_of_the_mean_size": 3.0, "mean_absolute_difference_in_changes_between_members_as_percent_of_their_mean_size": 15.5}}}]}